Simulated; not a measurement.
{"material": "amorphous SiO₂/largely crystalline HfO₂ with an oxide layer of 50% Cs and 50% Tl", "family": "dipole layers between amorphous silica and largely crystalline hafnia", "design": {"dopant": "Tl", "codopant": "Cs", "share": 50}, "added_cations_1e14_per_cm2": {"Cs": 3.63, "Tl": 3.63}, "method": "Learned potentials made this structure. NEP89 quenched the two films, and PET-MAD relaxed them, and then, with every mass set to 25 u, melted the middle of the stack at 5000 K, held it at 3200 K for 4.5 ps, cooled it to 1400 K in 9 ps and then to 100 K, and relaxed it. r²SCAN at 500 eV (PAW, Γ point, dipole correction) then relaxed it for up to 12 steps, towards 0.12 eV/Å. Atoms tagged 0 stayed where the potentials put them, and those tagged 2 moved as one body. The undoped stacks' and crystalline oxides' values were calculated beforehand in the DFT code, with the same PAW files. A threshold shift is the vacuum step of a blank, which is the same stack with a layer of HfO₂, less this stack's.", "check_against_measurements": "This method missed its check: for six elements, differences between mean shifts were 0.32 V off, where 0.25 was allowed and predicting no change gives 0.44. That supports a large change's direction, and not its size. The other quantities are unchecked. No measured shift was compared for Cs. No measured shift was compared for Tl.", "limits": "There is no silicon channel, gate metal or fixed charge, and the layer was put at the interface by hand. The potentials have no explicit long-range electrostatics. PET-MAD's energies favour large dipoles more than r²SCAN's do, so it probably exaggerates differences between layers. The slab's free faces can set its gap. The melt's height is fixed by an assumed volume for each oxide, which the added thickness mostly repeats.", "note": "This is one small glass. Its step scatters from glass to glass by 0.6 to 1.2 V, depending on the layer, so only the mean of many is a prediction. A state's shares are as the DFT code divides it among the atoms, and another division would give other shares.", "zero_of_the_shifts": "The blank only adds HfO₂ to HfO₂, which should shift nothing, yet its vacuum step lies 0.26 ± 0.05 V from that of the stack with no layer, for an unknown cause. So the zero of these shifts is unsure by about that much, and those from the blank were mostly more negative than the measured ones.", "threshold_shift_of_all_cells_V": {"mean": -1.722, "standard_error": 0.103, "cells": 122, "mean_from_the_stack_with_no_layer": -1.457}, "r2SCAN": {"vacuum_step_hafnia_less_silica_eV": 2.561, "slab_gap_eV": 2.378, "highest_filled_state_shares": {"Si": 0.0, "O": 0.95, "Hf": 0.05, "Cs": 0.0, "Tl": 0.0}, "lowest_empty_state_shares": {"Si": 0.01, "O": 0.28, "Hf": 0.02, "Cs": 0.1, "Tl": 0.6}, "threshold_shift_V": -2.958, "largest_force_left_eV_per_angstrom": 0.148, "dopants": {"Cs": {"effective_coordination_number": 6.09, "oxygen_bond_angstrom": 3.143, "share_of_its_oxygens_on_Si": 0.43, "share_of_its_oxygens_on_Hf": 0.61}, "Tl": {"effective_coordination_number": 1.98, "oxygen_bond_angstrom": 2.332, "share_of_its_oxygens_on_Si": 0.0, "share_of_its_oxygens_on_Hf": 1.0}}, "Si_O_Si_bridges": 47, "oxygens_on_one_Si": 2, "O_O_bonds": 0}, "structure_from_the_learned_potentials": {"cell_angstrom": [10.5, 10.5, 31.0], "elements": "Si O O Si Si Si Si O O Si Si O Si O O O O O O Si O O Si O O O O Si O Si O Si O O O O O O Si O O O Si O Si O Si Si O Si O Si Si O O Si O O O O O O O Si O Si O O O O O O O O O O Hf O O O O O O Hf Hf O Hf Hf Hf Hf O Hf O O Hf Hf Hf O O O O O O Hf Hf O O O O O O O Hf O O Hf O O O O O Hf O Hf O O O O O O O Hf O Hf O Hf Hf O O O Hf O Hf Hf Cs Tl Cs Tl Cs Cs O O Tl Tl O O", "tags": "111001111100101010001101100110101000101010111000011100101001101101110101111211211211111112111211211121221121112122111221211122121221121121112211111111111111", "positions_angstrom": [[0.361, 0.755, 13.207], [4.145, 4.254, 10.878], [1.912, 5.971, 10.741], [3.596, 3.694, 6.691], [5.059, 10.08, 8.511], [7.38, 4.656, 12.183], [1.955, 5.522, 14.014], [9.929, 10.177, 12.391], [10.068, 2.194, 13.084], [1.874, 7.328, 11.625], [6.963, 6.134, 8.278], [6.933, 4.547, 8.569], [9.938, 9.327, 11.03], [4.485, 0.013, 5.3], [5.921, 4.272, 12.839], [4.47, 0.942, 7.815], [1.747, 0.991, 12.31], [0.477, 1.61, 7.958], [4.698, 9.013, 7.363], [1.615, 8.083, 7.15], [3.383, 4.963, 13.387], [10.2, 5.833, 9.419], [4.222, 6.594, 6.644], [0.068, 4.16, 11.378], [7.713, 3.757, 10.882], [10.227, 4.294, 7.3], [6.672, 10.283, 8.677], [4.479, 9.112, 11.358], [3.926, 2.475, 12.829], [5.058, 1.201, 6.298], [8.642, 4.384, 13.176], [3.952, 9.093, 5.899], [9.986, 10.348, 9.781], [4.401, 7.62, 5.363], [2.312, 8.982, 5.941], [0.42, 6.954, 7.077], [2.032, 5.838, 15.561], [8.428, 6.353, 7.576], [4.227, 3.092, 9.703], [5.656, 6.439, 7.386], [0.742, 8.337, 11.081], [4.059, 3.789, 8.238], [3.254, 1.308, 11.882], [3.327, 1.862, 10.341], [7.143, 3.228, 9.449], [4.502, 2.638, 5.847], [7.608, 0.792, 7.778], [0.862, 3.185, 7.775], [8.03, 2.126, 8.65], [7.196, 7.601, 11.042], [3.351, 7.998, 11.67], [0.802, 4.93, 10.185], [9.959, 5.845, 7.816], [2.048, 3.235, 6.675], [8.577, 8.427, 11.059], [10.395, 0.1, 8.212], [6.818, 7.1, 9.571], [1.39, 3.783, 9.202], [3.802, 5.15, 6.042], [4.351, 9.575, 9.836], [4.18, 10.479, 12.194], [8.996, 0.065, 7.349], [0.746, 4.427, 13.842], [4.341, 4.014, 12.472], [0.916, 9.347, 7.951], [10.128, 3.764, 12.862], [5.738, 2.504, 9.778], [5.956, 8.492, 11.675], [6.688, 1.162, 6.462], [1.544, 6.86, 13.158], [2.917, 7.122, 7.559], [7.342, 6.27, 11.975], [3.821, 7.546, 22.237], [1.557, 3.558, 20.939], [1.74, 4.388, 18.415], [6.872, 0.305, 25.7], [3.403, 3.764, 19.469], [7.899, 5.652, 16.181], [8.802, 6.082, 24.059], [6.575, 1.6, 20.845], [1.188, 8.501, 21.229], [10.066, 4.041, 23.318], [8.561, 4.099, 18.497], [7.235, 10.055, 21.066], [7.259, 3.428, 20.006], [4.988, 10.196, 16.577], [2.504, 6.18, 17.581], [8.047, 6.324, 18.087], [0.16, 2.429, 22.215], [5.4, 5.882, 24.569], [6.67, 8.248, 21.653], [5.741, 2.442, 22.7], [6.794, 5.574, 19.536], [3.712, 9.473, 24.527], [10.434, 7.66, 19.729], [10.433, 6.016, 22.746], [7.738, 7.66, 23.353], [4.077, 2.49, 21.365], [0.478, 9.488, 18.724], [3.367, 9.885, 19.099], [6.784, 4.883, 25.543], [4.061, 4.965, 17.9], [0.504, 7.582, 23.823], [5.632, 9.924, 24.509], [5.611, 6.272, 21.036], [9.143, 10.207, 21.054], [7.546, 2.748, 23.61], [6.384, 6.139, 22.888], [10.2, 6.167, 18.159], [3.898, 5.131, 20.873], [2.124, 2.545, 23.444], [4.785, 7.594, 19.69], [2.876, 0.616, 23.272], [6.198, 7.952, 24.679], [3.755, 7.628, 16.983], [5.205, 8.724, 17.967], [0.227, 2.071, 18.699], [6.517, 0.337, 22.892], [4.758, 4.168, 23.546], [9.314, 7.631, 21.908], [3.645, 6.613, 25.071], [2.976, 4.111, 22.528], [6.353, 4.121, 21.53], [3.115, 8.427, 20.564], [8.68, 9.339, 23.971], [10.024, 0.873, 23.414], [1.229, 0.808, 21.417], [9.037, 2.469, 25.649], [2.995, 1.825, 18.934], [1.973, 5.708, 23.037], [4.592, 1.359, 24.096], [1.305, 0.637, 19.439], [10.428, 5.717, 20.703], [8.314, 0.997, 24.53], [2.045, 7.222, 19.194], [10.335, 9.395, 22.64], [8.438, 4.124, 24.744], [9.238, 3.046, 20.826], [3.844, 10.342, 21.564], [5.42, 2.874, 18.985], [2.595, 7.74, 23.827], [1.591, 9.672, 23.575], [4.581, 0.954, 19.939], [10.454, 4.147, 19.389], [8.601, 0.1, 17.634], [8.762, 3.619, 16.04], [9.815, 7.893, 15.066], [5.533, 3.603, 16.758], [5.611, 6.892, 14.793], [1.834, 2.544, 16.072], [8.582, 7.967, 19.144], [0.56, 0.295, 14.679], [2.418, 9.625, 16.528], [5.954, 0.606, 14.813], [6.083, 10.125, 19.341], [6.74, 7.774, 17.294]]}, "structure_after_r2SCAN": {"cell_angstrom": [10.5, 10.5, 31.0], "elements": "Si O O Si Si Si Si O O Si Si O Si O O O O O O Si O O Si O O O O Si O Si O Si O O O O O O Si O O O Si O Si O Si Si O Si O Si Si O O Si O O O O O O O Si O Si O O O O O O O O O O Hf O O O O O O Hf Hf O Hf Hf Hf Hf O Hf O O Hf Hf Hf O O O O O O Hf Hf O O O O O O O Hf O O Hf O O O O O Hf O Hf O O O O O O O Hf O Hf O Hf Hf O O O Hf O Hf Hf Cs Tl Cs Tl Cs Cs O O Tl Tl O O", "tags": "111001111100101010001101100110101000101010111000011100101001101101110101111211211211111112111211211121221121112122111221211122121221121121112211111111111111", "positions_angstrom": [[0.468, 0.823, 13.243], [4.231, 4.303, 10.86], [1.996, 6.062, 10.617], [3.596, 3.694, 6.691], [5.059, 10.08, 8.511], [7.496, 4.684, 12.187], [2.093, 5.586, 14.046], [10.04, 10.23, 12.414], [10.194, 2.256, 13.025], [1.938, 7.358, 11.605], [6.963, 6.134, 8.278], [6.933, 4.547, 8.569], [10.007, 9.371, 11.065], [4.485, 0.013, 5.3], [6.024, 4.323, 12.812], [4.47, 0.942, 7.815], [1.855, 0.994, 12.329], [0.477, 1.61, 7.958], [4.698, 9.013, 7.363], [1.615, 8.083, 7.15], [3.488, 5.03, 13.341], [10.222, 5.832, 9.408], [4.222, 6.594, 6.644], [0.21, 4.306, 11.455], [7.796, 3.774, 10.869], [10.227, 4.294, 7.3], [6.672, 10.283, 8.677], [4.541, 9.136, 11.366], [4.031, 2.528, 12.812], [5.058, 1.201, 6.298], [8.741, 4.411, 13.19], [3.952, 9.093, 5.899], [10.022, 10.37, 9.782], [4.401, 7.62, 5.363], [2.312, 8.982, 5.941], [0.42, 6.954, 7.077], [2.328, 5.977, 15.55], [8.428, 6.353, 7.576], [4.265, 3.121, 9.722], [5.656, 6.439, 7.386], [0.803, 8.374, 11.059], [4.059, 3.789, 8.238], [3.349, 1.344, 11.905], [3.366, 1.898, 10.349], [7.175, 3.242, 9.47], [4.502, 2.638, 5.847], [7.608, 0.792, 7.778], [0.862, 3.185, 7.775], [8.03, 2.126, 8.65], [7.271, 7.627, 11.031], [3.405, 8.041, 11.689], [0.87, 4.982, 10.182], [9.959, 5.845, 7.816], [2.048, 3.235, 6.675], [8.629, 8.492, 11.043], [10.395, 0.1, 8.212], [6.866, 7.116, 9.555], [1.39, 3.783, 9.202], [3.802, 5.15, 6.042], [4.364, 9.559, 9.826], [4.295, 10.524, 12.165], [8.996, 0.065, 7.349], [0.882, 4.463, 13.934], [4.442, 4.068, 12.465], [0.916, 9.347, 7.951], [10.26, 3.837, 12.928], [5.77, 2.514, 9.77], [6.019, 8.502, 11.637], [6.688, 1.162, 6.462], [1.586, 6.842, 13.104], [2.917, 7.122, 7.559], [7.474, 6.291, 11.931], [4.428, 7.654, 22.345], [2.139, 3.685, 21.073], [2.206, 4.498, 18.515], [7.465, 0.422, 25.81], [3.955, 3.96, 19.512], [8.533, 5.82, 16.287], [9.395, 6.199, 24.17], [7.149, 1.74, 20.92], [1.775, 8.713, 21.292], [10.659, 4.158, 23.429], [9.246, 4.347, 18.646], [7.799, 10.186, 21.172], [7.831, 3.586, 20.118], [5.543, 10.228, 16.598], [2.71, 6.355, 17.688], [8.597, 6.48, 18.195], [0.777, 2.532, 22.404], [5.993, 5.999, 24.68], [7.279, 8.368, 21.736], [6.331, 2.568, 22.829], [7.342, 5.697, 19.611], [4.306, 9.59, 24.638], [11.104, 7.818, 19.782], [11.019, 6.137, 22.842], [8.332, 7.777, 23.464], [4.674, 2.604, 21.507], [1.132, 9.622, 18.757], [3.937, 10.03, 19.195], [7.377, 5.0, 25.654], [4.446, 5.091, 17.867], [1.097, 7.7, 23.934], [6.225, 10.041, 24.62], [6.191, 6.402, 21.159], [9.708, 10.295, 21.151], [8.139, 2.865, 23.72], [6.972, 6.268, 22.994], [11.099, 6.657, 17.958], [4.501, 5.233, 20.968], [2.717, 2.662, 23.555], [5.372, 7.731, 19.813], [3.469, 0.734, 23.383], [6.791, 8.069, 24.79], [4.105, 7.792, 17.13], [5.672, 8.827, 18.095], [0.816, 2.124, 18.833], [7.11, 0.454, 23.003], [5.351, 4.286, 23.657], [9.919, 7.743, 22.034], [4.239, 6.73, 25.182], [3.579, 4.232, 22.64], [6.976, 4.26, 21.645], [3.727, 8.565, 20.708], [9.274, 9.456, 24.081], [10.618, 0.99, 23.525], [1.849, 0.955, 21.542], [9.63, 2.586, 25.76], [3.579, 1.988, 19.058], [2.566, 5.825, 23.148], [5.186, 1.476, 24.206], [1.937, 0.726, 19.58], [10.982, 5.859, 20.714], [8.907, 1.115, 24.641], [2.694, 7.271, 19.434], [10.921, 9.504, 22.768], [9.031, 4.242, 24.855], [9.808, 3.105, 20.982], [4.452, 10.456, 21.667], [5.984, 3.074, 19.087], [3.189, 7.858, 23.938], [2.184, 9.789, 23.686], [5.168, 1.121, 20.063], [11.05, 4.118, 19.63], [9.198, 0.233, 17.783], [9.256, 3.735, 16.215], [10.231, 8.094, 15.285], [5.988, 3.771, 16.858], [5.987, 6.9, 15.026], [2.278, 2.636, 16.182], [9.229, 8.069, 19.173], [0.682, 0.424, 14.728], [2.986, 9.754, 16.543], [6.445, 0.84, 14.947], [6.633, 10.243, 19.42], [7.183, 7.795, 17.463]]}, "run_times": ["melt and quench of 2 cells with the learned potential PET-MAD, 64 runs (156 atoms): 1,880 to 4,487 s each on 4 vCPUs (AMD EPYC, Intel Xeon).", "r²SCAN relaxation, 124 runs (156 atoms): 123 to 1,184 s each on 16 vCPUs (AMD EPYC, Intel Xeon).", "HSE06 single point, 4 runs (156 atoms): 455 to 1,571 s each on 16 vCPUs (AMD EPYC, Intel Xeon)."]}